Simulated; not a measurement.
{"formula": "C2H2N8O3Pb", "space_group": "C2/c", "property": "lattice thermal conductivity", "of": {"temperature_K": 300}, "method": {"name": "the phonons' Boltzmann equation with three-phonon, four-phonon and isotope scattering, and wave-like tunnelling between branches, on forces from r²SCAN+rVV10", "program": "The DFT code, phono3py 4.13 and FourPhonon 1.3, with our own scripts for the force constants", "known_error": "In our tests near 300 K, some in PBEsol, crystals that were too anharmonic for this method or had imaginary modes came out at 0.3 to 4 times the measured value."}, "notes": ["Wavevectors q are in the reciprocal axes of the conventional cell.", "The vibrations are calculated without spin–orbit coupling, which can shift them with such heavy atoms.", "The remaining notes are on the crystal's structure and ground state.", "The gap in r²SCAN+rVV10 is typically 20 to 30% too narrow, by our tests."], "caution": "Some of these results are doubtful; see the notes after them.", "values": {"conductivity_W_per_m_K": null}, "structure": {"cell": {"a": 14.314, "b": 6.464, "c": 8.454, "beta": 121.34}, "sites": [["Pb", "4e", 0, 0.1003, 0.25], ["C", "8f", 0.2421, 0.2382, 0.91], ["O", "4e", 0, 0.481, 0.25], ["O", "8f", 0.0744, 0.2109, 0.0239], ["N", "8f", 0.1483, 0.1992, 0.753], ["N", "8f", 0.1708, 0.2026, 0.6185], ["N", "8f", 0.1789, 0.2428, 0.1317], ["N", "8f", 0.2252, 0.2623, 0.3148], ["H", "8f", 0.0179, 0.4258, 0.853]], "relaxed_in": "r²SCAN+rVV10", "starting_structure": "a measured one from the Crystallography Open Database"}, "ground_state": {"method": "r²SCAN+rVV10", "program": "dft", "energy_above_hull_meV_per_atom": 492, "magnetic_order": "none"}, "notes_on_the_results": {"notes": ["The conductivity isn't settled, since the calculation gives its phonons a mean width of 26.2% of their frequencies, counting none as over 100%, which is too wide for the method, whose limit is 8%. That width may be the method's error, since the crystal has stiff bonds, with phonons up to 3538 cm⁻¹, and where such bonds swing, as in a molecular ion, this method can overstate four-phonon scattering. Without four-phonon scattering, whose calculated rates are unsure once they are so high, the mean width would be 4.0%. The fitted force constants give no imaginary phonon.", "The solution itself came to 1.09 W/(m K), as a mean over directions. That and the figures below may be far off, and count as no values. In our tests, crystals that were too anharmonic mostly came out at 0.4 to 0.9 times their measured conductivities, but CuI at 4 times. The force constants were fitted to the forces in 70 randomly displaced supercells, with Born charges found by perturbation theory with r²SCAN.", "By direction, the solution came to 0.97 W/(m K) along a, 0.84 along b and 1.46 along c, and its principal values are 0.84, 0.93 and 1.49. The lowest lies along b.", "The heat capacity is 2.04 MJ/(m³ K). In displacements as large as classical thermal motion's, the cubic forces are 10% of the harmonic ones. The strongest bonds set that figure, which says little of a loosely held atom. Over all the modes, most of which carry little heat, the phonons' widths are on average 26.2% of their frequencies, and would be 4.0% without four-phonon scattering. Four-phonon collisions make 45% of the scattering of those that carry the heat.", "Half of the heat is carried by phonons below 38 cm⁻¹, and nine tenths below 162, in a spectrum that reaches 3538 and whose widest gap runs from 1663 to 3490. Half is carried by free paths of over 5.1 nm, in modes that hold 0.57% of the heat capacity. Half is carried by phonons that are faster than 1.7 km/s, and half by those that live longer than 3.0 ps. These medians follow whichever modes still carry the heat, so more scattering can raise them.", "By frequency, in steps of 25 cm⁻¹ from zero, the shares of the heat are 25, 45, 5, 8, 4, 2, 2, 3 and 2%, with 4% above 225. By branch, counted from the lowest at each wavevector, the first 6 carry 25, 25, 21, 1, 1 and 1%, and the other 90 together 26%.", "These are the 8 modes with the largest shares of the heat on this mesh of 150 wavevectors, each with its number of equivalent wavevectors, its frequency, speed and lifetime, and their joint share: branch 3 at q = (0, 1/5, 0), ×2, 37 cm⁻¹, 3.3 km/s, 7.1 ps, 8.1%; branch 2 at q = (0, 1/5, 0), ×2, 20 cm⁻¹, 1.9 km/s, 14 ps, 5.1%; branch 2 at q = (1/3, 0, −1/5), ×2, 24 cm⁻¹, 2.5 km/s, 9.6 ps, 4.8%; branch 3 at q = (1/3, 0, 0), ×2, 46 cm⁻¹, 3.4 km/s, 4.6 ps, 4.4%; branch 3 at q = (1/3, 0, −1/5), ×2, 43 cm⁻¹, 3.3 km/s, 4.2 ps, 3.7%; branch 1 at q = (1/3, 0, 0), ×2, 18 cm⁻¹, 1.9 km/s, 12 ps, 3.6%; branch 1 at q = (0, 0, 1/5), ×2, 14 cm⁻¹, 1.7 km/s, 14 ps, 3.4%; branch 1 at q = (0, 1/5, 0), ×2, 17 cm⁻¹, 1.6 km/s, 12 ps, 3.2%. The modes nearest Γ also stand for the longer waves that the mesh misses, so their shares, and those of the lowest frequencies, depend on the mesh. The four-phonon rates are sampled at random, so the lifetime and share of a mode that is scattered mostly that way can be far off.", "It would be 46% higher without four-phonon scattering, the same with one isotope of each element, and the same by relaxation times, which treat every collision as resisting the flow. Tunnelling between modes gives 69% of it, or 0.76 W/(m K), which is left out of the shares of the heat above. Our own correction for the longest sound waves, which phono3py's mesh samples poorly, gives 7% of the conductivity. In grains of 100 nm, whose walls scatter every phonon, it is 1.05 W/(m K), or 96% as much. That includes 0.76 W/(m K) of tunnelling, which was calculated again with the walls' scattering added to the modes' widths. Of the heat in those grains, tunnelling aside, half is carried below 41 cm⁻¹ and nine tenths below 170, and the lowest three branches carry 67%. With tunnelling, the conductivity within such a grain is 0.94 W/(m K) along a, 0.80 along b and 1.43 along c. Tunnelling isn't calculated again for the mean values without four-phonon scattering and with one isotope of each element, but is held at 0.76 W/(m K).", "By the fitted force constants, the lowest optical mode at Γ is 51 cm⁻¹, moving the atoms mostly along b, with 98% of its kinetic energy on Pb; and the lowest mode of the waves that double the cell, at the zone-boundary point q = (1, 0, 0), is 32 cm⁻¹, moving the atoms mostly along c, with 97% of its kinetic energy on Pb. Under 40 cm⁻¹ the fit can be off by tens of cm⁻¹, and can hide a weak instability. A mode can be low because its atoms are heavy, so these shares needn't show which atom is held most loosely.", "At 300 K its phonons are strongly damped. Heat then also shifts their frequencies, which is left out, and can change the value by a third or more. The widths and the four-phonon share may be too high, and the conductivity too low, since the crystal has stiff bonds, with phonons up to 3538 cm⁻¹, and where such bonds swing, as in a molecular ion, this method can overstate four-phonon scattering. Hydrogen's zero-point motion is large, and its effect on the force constants is left out. In our test, r²SCAN gave LiH 1.5 times its measured conductivity, and NaH 3 times a pressed pellet's.", "A separate calculation of its harmonic spectrum, by frozen waves, found no imaginary mode at its own wavevectors."]}, "run_times": {"this_property": ["Drawing of randomly displaced supercells: 4 s on 4 vCPUs (Intel Xeon).", "r²SCAN+rVV10 single point, 74 runs: from 4 s (96 atoms, 2 k-points) to 38 s (160 atoms, 6 k-points) on 16 vCPUs, summing to 16 min.", "r²SCAN DFPT permittivity and Born charges with their ground state (32 atoms, 36 k-points, further k-points of its own for the field's response): 13 s on 16 vCPUs (AMD EPYC).", "phono3py and FourPhonon, phonon Boltzmann transport with three-phonon scattering and randomly sampled four-phonon processes, after a fit of force constants to given forces (32 atoms, 150 three-phonon q-points): 12 min on 16 vCPUs (AMD EPYC).", "Together these used 7.6 vCPU-hours."]}}